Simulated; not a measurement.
{"formula": "Ca3Al2As4", "space_group": "C2/c", "property": "self-trapping of a carrier as a small polaron", "of": {"carrier": "hole"}, "method": {"name": "r²SCAN supercell at one k-point, searched from several distortions in PBEsol, with the carrier's self-interaction avoided by taking its energy from an orbital of the distorted, neutral cell and its forces from a run with a twentieth of it", "program": "VASP 6.6.1, with our DFT code for the permittivities", "known_error": "In 34 cases in oxides and halides, of which only three were free holes, it agreed with measurement on whether a carrier traps itself."}, "notes": ["A starting distortion around a single atom was calculated for As, and for no other element.", "Only a few of the crystal's bonds and sites were distorted, so a trap elsewhere isn't ruled out.", "The remaining notes are on the crystal's structure and ground state.", "The gap in r²SCAN is typically 20 to 30% too narrow, by our tests."], "caution": "Some of these results are doubtful; see the notes after them.", "values": {"trapping_energy_eV": 0.0}, "structure": {"cell": {"a": 12.982, "b": 10.108, "c": 6.636, "beta": 90.79}, "sites": [["Ca", "4e", 0, 0.0988, 0.25], ["Ca", "8f", 0.1214, 0.372, 0.9758], ["Al", "8f", 0.2038, 0.1241, 0.5891], ["As", "8f", 0.1115, 0.3294, 0.4763], ["As", "8f", 0.1544, 0.088, 0.9381]], "relaxed_in": "r²SCAN", "starting_structure": "a calculated one from the Materials Project"}, "ground_state": {"method": "r²SCAN", "program": "our DFT code", "energy_above_hull_meV_per_atom": 0, "magnetic_order": "none"}, "notes_on_the_results": {"notes": ["The supercell has 54 atoms, and its images lie 10.1 Å apart. In that cell, at one mean-value k-point, away from Γ, VASP relaxed two starting distortions with PBEsol, in which none bound the hole, and then the likeliest of them with r²SCAN. In r²SCAN, at that k-point, the undistorted cell's highest filled orbital is 90% on As and 6% on Ca, counting only what lies within spheres about the atoms.", "No self-trapped hole was found. From the likeliest starting structure it spread too far to count as localised in both functionals, even when the forces that it exerts on the atoms were artificially increased. So the trapping energy is given as 0. A large polaron, wider than the cell, isn't ruled out.", "Another form of this crystal is 4 meV per atom lower, so this one may be unstable to a distortion that this supercell can't hold."]}, "run_times": {"this_property": ["Our DFT code, r²SCAN single point (18 atoms, 24 k-points): 9 s on 4 vCPUs (AMD EPYC).", "Our DFT code, r²SCAN DFPT Γ-point phonons, permittivity and Born charges with their ground state (18 atoms, 54 k-points, further k-points of its own for the field's response): 3.0 min on 16 vCPUs (AMD EPYC).", "pydefect, finite-size charge corrections: 2 s on 4 vCPUs (Intel Xeon)."]}}